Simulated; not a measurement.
{"material": "amorphous Hf₇₅Ti₂₅ oxide", "nominal_atomic_percent": {"Hf": 25.0, "O": 66.67, "Ti": 8.33}, "how_its_cells_were_made": "The learned potential PET-MAD-S 1.6 cooled 6 melts of about 100 atoms (starting temperature 4100 to 4400 K) at 90 to 96 K/ps, with its pressure corrected to DFT's, to 45% of their starting temperature, and then to 300 K in a few ps. VASP, in r²SCAN+rVV10 without spin, then relaxed each glass's atoms and volume at 0 K. Springs kept the hot anions from pairing. So fast a quench leaves more disorder than a real glass has, and the composition may really crystallise or unmix.", "cell": "Number 1 of 6. One cell's values scatter about the glass's.", "atoms_in_the_cell": {"Hf": 25, "O": 66, "Ti": 8}, "structure": {"method": "A learned potential's quench, last relaxed in r²SCAN+rVV10 by our DFT code.", "cubic_cell_side_angstrom": 10.632, "positions_angstrom": {"Hf": [[5.19, 4.48, 2.45], [3.49, 9.43, 0.71], [9.07, 0.92, 5.05], [1.03, 10.59, 9.09], [4.95, 0.02, 8.84], [0.38, 8.42, 5.98], [10.3, 6.35, 0.35], [8.09, 4.86, 6.19], [3.29, 2.83, 7.61], [7.53, 2.06, 2.02], [3.16, 4.27, 4.65], [1.88, 6.76, 2.65], [10.46, 2.64, 7.17], [6.79, 9.52, 2.72], [5.41, 6.98, 4.7], [3.06, 7.99, 7.75], [1.85, 0.8, 5.3], [3.47, 5.84, 10.48], [8.06, 5.95, 2.51], [10.36, 3.85, 3.58], [0.79, 5.62, 7.96], [7.14, 2.12, 7.44], [10.1, 9.06, 2.95], [8.25, 4.08, 9.9], [5.2, 5.6, 7.49]], "O": [[9.73, 10.41, 9.64], [8.4, 10.06, 3.81], [3.37, 0.86, 1.25], [7.65, 0.02, 1.18], [4.94, 9.47, 7.18], [1.56, 10.07, 0.31], [4.26, 4.29, 8.83], [1.47, 3.71, 8.04], [6.13, 6.56, 2.82], [5.23, 4.98, 0.48], [8.96, 2.23, 3.42], [10.49, 0.2, 2.1], [10.04, 4.75, 6.78], [5.07, 4.98, 4.52], [7.19, 4.08, 2.47], [2.38, 9.38, 5.62], [3.33, 5.27, 2.6], [2.96, 3.75, 0.17], [4.1, 2.92, 3.39], [5.48, 2.5, 1.36], [0.28, 2.31, 5.13], [0.07, 10.2, 4.83], [3.46, 7.38, 4.0], [6.5, 3.1, 9.42], [1.73, 1.24, 7.51], [7.21, 0.58, 5.98], [8.77, 5.15, 4.31], [7.73, 8.5, 9.41], [10.1, 6.93, 9.01], [1.07, 9.05, 7.83], [0.37, 7.61, 4.1], [3.58, 4.64, 6.61], [3.3, 7.45, 1.04], [1.32, 4.96, 4.14], [8.49, 2.82, 5.95], [8.85, 2.89, 8.41], [8.64, 2.69, 0.56], [2.05, 9.01, 2.7], [0.85, 2.91, 2.03], [6.2, 0.86, 3.21], [4.07, 0.34, 4.71], [10.02, 5.24, 2.15], [8.3, 5.84, 0.45], [1.04, 1.84, 10.33], [8.32, 8.03, 2.43], [6.38, 3.92, 6.88], [4.27, 7.07, 6.41], [7.79, 5.63, 8.29], [3.17, 9.61, 9.13], [1.51, 5.62, 0.84], [0.23, 7.83, 1.49], [9.77, 0.79, 7.0], [9.19, 7.85, 6.64], [2.85, 2.53, 5.63], [10.43, 4.52, 9.89], [2.2, 0.94, 3.35], [4.62, 9.61, 2.5], [6.99, 0.53, 8.83], [4.56, 6.91, 8.93], [5.07, 1.45, 7.1], [5.33, 9.79, 10.57], [6.74, 6.42, 6.11], [2.14, 6.61, 9.08], [4.0, 1.75, 9.35], [5.9, 8.99, 4.62], [1.54, 6.86, 6.6]], "Ti": [[8.03, 10.2, 10.01], [5.51, 10.52, 5.81], [8.49, 7.35, 8.24], [1.16, 3.56, 0.32], [1.34, 0.96, 1.55], [3.32, 9.18, 3.91], [4.87, 3.14, 10.3], [4.3, 1.21, 2.81]]}}, "density": {"method": "The volume that VASP's r²SCAN+rVV10 gave after the learned potential's quench.", "known_error": "It was 4% from the measured density (root mean square) in 45 oxide glasses and dense films.", "g_per_cm3": 8.15}, "thermal_conductivity": {"method": "Calculated by the harmonic theory of Allen and Feldman, in r²SCAN+rVV10 without spin, by our plane-wave PAW DFT code. That relaxed the cell's atoms again at its volume, to 0.003 eV/Å, and found its force constants by perturbation theory, at 500 eV and Γ. They were interpolated to 4×4×4 wavevectors, with the long-ranged forces of the Born charges. A mode's diffusivity sums its couplings to the others by the heat flux, and we gave that sum's delta function a Gaussian's standard deviation of 1.2 meV, which is four spacings of the lower half of the modes. The modes have Bose–Einstein statistics, and the structure is frozen at every temperature. Anharmonicity, the long free paths of sound waves, any electrons' heat and a film's interfaces are left out.", "known_error": "It usually reads low, and it failed its check on films. For about 55 bulk oxide glasses at room temperature, it gave a median 0.8 of the measured value, and 0.65 to 1.1 for eight in ten. About a quarter of those were measured as diffusivities, which we multiplied by our own heat capacities. For 19 oxide and nitride films the median was 0.8 too, but that range was 0.5 to 1.6, and it predicted the changes between one laboratory's films no better than assuming none. In–Zn and In–Ga–Zn oxides read 0.45 to 0.75, and no oxide of Hf or Zr could be checked. Other temperatures are nearly unchecked, and the cold values can be much lower still, as Si₃N₄'s was at 100 K.", "at_300_k_w_per_m_k": 0.841, "along_x_y_and_z_at_300_k_w_per_m_k": [0.853, 0.83, 0.84], "by_temperature_w_per_m_k": {"100 K": 0.385, "150 K": 0.549, "200 K": 0.677, "250 K": 0.772, "300 K": 0.841, "400 K": 0.928, "500 K": 0.977, "600 K": 1.01}}, "dielectric_response": {"method": "Perturbation theory in r²SCAN+rVV10 by our DFT code, on a shifted 2×2×2 mesh, with the ions' part from the harmonic modes at Γ. One soft mode can dominate that part in a cell.", "known_error": "These weren't themselves checked against measurements. In 356 oxide cells both constants were a median 2% above those of a method in VASP, whose static constant erred by about 25% against measured oxides. That one was 1.6 to 1.8 times too high for five of nine films with much La or Zr, and only 0.4 to 0.6 of the four highest measured constants, those of Nb₂O₅, SrTa₂O₆, LaLuO₃ and a bismuth borate.", "electronic_dielectric_constant": 4.59, "static_dielectric_constant": 21.2, "mean_born_charges_e": {"Hf": 5.12, "O": -2.51, "Ti": 4.7}}, "run_times": ["r²SCAN+rVV10 relaxation, perturbation theory with a field and Allen–Feldman sums in our DFT code (99 atoms): 746 s on 16 vCPUs (AMD EPYC)."]}